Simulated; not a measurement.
{"film": "amorphous GeS₂", "guest": "V", "charge": "0", "method": "Plane-wave PAW DFT in our DFT code, at Γ, in fixed periodic cells with one added atom of the guest. Many starts were proposed by a learned potential, and r²SCAN found every structure here, with a cutoff of 330 eV, coarse grids and a held total spin. Energies are single points at those structures, with a free spin and the program's search for lower electronic states, in r²SCAN, r²SCAN+rVV10 and PBEsol at 570 eV, and in HSE06 and DD-PBE0 at 510 eV. (The cutoffs are smooth, and the program's warnings quote their upper ends, 10% higher.) Another method may prefer another site, spin or path than r²SCAN's. DD-PBE0 is PBE0 with 1/ε∞ of exact exchange, here 0.23. A full shell with a wide gap was tested for a magnetic state only in r²SCAN. There is no spin–orbit coupling, and no thermal or zero-point term. A cell's highest filled and lowest empty Kohn–Sham levels are given where they lie at the guest, shifted for its images, which can put them outside the gap.", "cells": "The film is modelled by 6 periodic cells, with no surface, which were chosen from 10 for a low energy and a wide gap. First a learned NEP potential quenched them from the melt at a median rate of about 0.5 K/ps under 0.3 GPa, and the learned PET-MAD-S 1.6 annealed those. r²SCAN, in an earlier build of our DFT code, then aged each by keeping whichever of over 100 local disturbances lowered it, and r²SCAN+rVV10 relaxed it to zero stress. This record uses 2 of them. ", "check_against_measurements": "This film and charge haven't been checked. In the method's main check, which it missed, singly charged ions' barriers in SiO₂ and As₂Se₃ were about a quarter too low. Six looser comparisons were from 56% too low to 31% too high, and four disputed or doubtful measurements were missed by factors of 2 to 9.", "known_errors": "Cells' barriers scatter by a median 21% of their mean. A missed chain leaves a barrier too high, and a missed site too low. Searched twice as hard from another seed, 11 barriers under 2.8 eV moved by a mean of 7% (37% at worst). Higher ones are usually too high: 11 moved by a mean of 12% (39% at worst), mostly downwards. The RPA, at r²SCAN's structures, differed from 113 full shells' barriers by a mean of 4%, and VASP's r²SCAN from 14 barriers by 1%. In cells four times as large, 9 barriers at charge +1 moved by a mean of 1.4%, and 3 other saddles weren't found again. Real films have rarer and deeper traps, and other defects, than a few small cells do.", "film_alone": {"atoms_in_a_cell": {"Ge": 34, "S": 68}, "density_g_per_cm3": 2.77, "r²SCAN_permittivity_at_Γ_as_a_median_of_three_cells": {"static": 6.29, "optical": 4.33}, "flaws_summed_over_these_cells": {"Ge with 2 bonds": 3, "Ge with 3 bonds": 2}}, "definitions": "A cell's barrier is the highest top on the lowest chain of hops found that takes the guest from its lowest site to a site at least 10 Å away, and counts from the lowest site. The search, in r²SCAN, pulled the guest from the low sites in many directions, ran elastic bands between some of them, converged the saddles that mattered, and relaxed to both sides of each. The other methods were run only at the first site and r²SCAN's one or two highest tops, so they can miss their own highest. It's that atom's own barrier, with no field and no other defect. The charge is the whole cell's, and the barrier has no correction for its images. The film's strain energy is that of its atoms as they stand, with the guest taken away, over the untouched film. Its lasting change compares the last site with the first, each emptied and relaxed. Two of the film's atoms count as bonded up to 0.33 Å over their covalent radii's sum, unless both are Si, Ge, B or P and they share two or more N, O or C neighbours. A bond is listed as broken or made only if their distance also changes by over 0.5 Å, and a metal's contacts with metals, Si or Ge aren't listed.", "this_charge's_mean_energy_over_the_stablest_at_mid-gap_eV": {"r²SCAN": 0.0, "HSE06": 0.0}, "mean_barrier_eV": {"r²SCAN": 1.89, "r²SCAN+rVV10": 1.89, "PBEsol": 1.98, "HSE06": 2.04, "DD-PBE0": 2.04}, "methods_spread_percent_of_r²SCAN's": 8, "methods_agree_on_the_cells'_order": true, "rates": {"about": "log₁₀ of the rate a second of such a move, from each method's mean barrier, with an assumed prefactor of 10¹³ a second, no field, and the film and the charge unchanged. An error of 0.2 eV is 1.5 powers of ten at 400 °C.", "100 °C": {"r²SCAN": -12.5, "r²SCAN+rVV10": -12.5, "PBEsol": -13.7, "HSE06": -14.6, "DD-PBE0": -14.6, "r²SCAN's_slowest_and_fastest_cells": [-12.6, -12.5]}, "400 °C": {"r²SCAN": -1.2, "r²SCAN+rVV10": -1.2, "PBEsol": -1.8, "HSE06": -2.3, "DD-PBE0": -2.3, "r²SCAN's_slowest_and_fastest_cells": [-1.2, -1.2]}}, "by_cell": {"cell 1": {"search": "10 paths that a learned potential proposed, 317 pulls (26 of them drawing together atoms of the film that had lost a bond) and 11 bands met 255 sites and 64 converged saddles, in 18,298 force calls, of which the last 3,962 gained little or nothing.", "barrier_eV": {"r²SCAN": 1.89, "r²SCAN+rVV10": 1.9, "PBEsol": 1.85, "HSE06": 1.94, "DD-PBE0": 1.96}, "r²SCAN": {"lowest_site": {"film's_bonds_changed": {"broken": {"Ge–S": 1}}, "neighbours_Å": "S 2.44, S 2.51, S 2.52, S 2.56, S 2.58", "guest's_Bader_charge_e": 1.32, "cell's_moment_μB": 3.0, "guest's_Hirshfeld_moment_μB": 2.61, "highest_filled_level": {"share_on_the_guest": 0.61}, "film's_strain_energy_eV": 2.37, "atoms_within_3.6_Å_of_the_guest_xyz": "S 1.06 -1.83 1.22; S -1.66 1.14 1.51; S 1.56 -0.60 -1.88; S -1.96 -1.63 -0.20; S 1.55 2.04 0.34; Ge -2.54 -0.91 1.83; Ge -0.51 -3.41 0.40; Ge 2.63 -2.27 -0.44"}, "highest_top": {"distance_from_the_lowest_site_Å": 9.5, "film's_bonds_changed_since_then": {"broken": {"Ge–S": 1}, "made": {"Ge–S": 1}}, "neighbours_Å": "S 2.47, S 2.50, S 2.52, S 2.55", "guest's_Bader_charge_e": 1.36, "cell's_moment_μB": 3.0, "guest's_Hirshfeld_moment_μB": 2.7, "lowest_empty_level": {"share_on_the_guest": 0.85}, "film's_strain_energy_eV": 2.86, "atoms_within_3.6_Å_of_the_guest_xyz": "S -1.64 1.26 -1.36; S 1.87 -1.15 1.19; S 1.41 1.78 -1.11; S -1.45 -2.03 0.54; Ge -0.35 3.00 -0.65; S -0.49 3.00 1.58; S -2.82 0.48 2.16"}, "hops": [{"top_eV": 0.68, "top_is": "the highest point of a pull or a band, as no saddle converged", "neighbours_at_the_top_Å": "S 2.37, S 2.40, S 2.46, S 2.52", "next_site_eV": 0.19, "neighbours_there_Å": "S 2.42, S 2.47, S 2.57, S 2.59, S 2.62, S 2.81", "guest_moves_Å": 1.4, "film's_largest_move_Å": 1.0}, {"top_eV": 1.88, "neighbours_at_the_top_Å": "S 2.41, S 2.42, S 2.54, S 2.65", "next_site_eV": 1.54, "neighbours_there_Å": "S 2.41, S 2.49, S 2.53, S 2.56, S 2.60, Ge 3.00, Ge 3.10", "guest_moves_Å": 5.3, "film's_largest_move_Å": 1.1, "lesser_sites_passed": 6}, {"top_eV": 1.87, "neighbours_at_the_top_Å": "S 2.46, S 2.52, S 2.53, S 2.77, S 2.78, S 2.98", "next_site_eV": 1.35, "neighbours_there_Å": "S 2.47, S 2.47, S 2.51, S 2.52, S 2.65", "guest_moves_Å": 1.7, "film's_largest_move_Å": 0.9}, {"top_eV": 1.68, "neighbours_at_the_top_Å": "S 2.43, S 2.47, S 2.48, S 2.52", "next_site_eV": 1.2, "neighbours_there_Å": "S 2.44, S 2.50, S 2.55, S 2.57, S 2.63", "guest_moves_Å": 1.6, "film's_largest_move_Å": 1.0}, {"top_eV": 1.73, "neighbours_at_the_top_Å": "S 2.43, S 2.45, S 2.48, S 2.58", "next_site_eV": 1.12, "neighbours_there_Å": "S 2.50, S 2.50, S 2.56, S 2.69, S 2.71, S 2.71", "guest_moves_Å": 1.8, "film's_largest_move_Å": 1.0}, {"top_eV": 1.89, "neighbours_at_the_top_Å": "S 2.47, S 2.50, S 2.52, S 2.55", "next_site_eV": 1.7, "neighbours_there_Å": "S 2.58, S 2.59, S 2.63, S 2.70, S 2.73, S 3.17", "guest_moves_Å": 3.1, "film's_largest_move_Å": 1.0, "lesser_sites_passed": 5}], "film's_bonds_changed_at_the_end": {"broken": {"Ge–S": 1}, "made": {"Ge–S": 1}}, "lasting_change_in_the_film_eV": 0.0}}, "cell 2": {"search": "193 pulls and 6 bands met 160 sites and 25 converged saddles, in 8,839 force calls, of which the last 3,734 gained little or nothing.", "barrier_eV": {"r²SCAN": 1.89, "r²SCAN+rVV10": 1.89, "PBEsol": 2.12, "HSE06": 2.13, "DD-PBE0": 2.12}, "r²SCAN": {"lowest_site": {"film's_bonds_changed": {"broken": {"Ge–S": 1}, "made": {"Ge–S": 1}}, "neighbours_Å": "S 2.45, S 2.51, S 2.53, S 2.56, S 2.58, S 2.76, Ge 2.90", "guest's_Bader_charge_e": 1.33, "cell's_moment_μB": 3.0, "guest's_Hirshfeld_moment_μB": 2.51, "highest_filled_level": {"share_on_the_guest": 0.69}, "film's_strain_energy_eV": 2.61, "atoms_within_3.6_Å_of_the_guest_xyz": "S 0.65 -1.85 1.46; S -0.25 1.58 1.93; S -2.45 -0.62 0.00; S -0.60 2.05 -1.42; S 2.45 0.80 -0.03; S 0.93 -1.65 -2.01; Ge 1.86 0.10 2.22; Ge -2.70 1.21 -1.30; Ge -0.14 3.25 0.48; Ge 2.65 -0.17 -2.03"}, "highest_top": {"distance_from_the_lowest_site_Å": 8.3, "film's_bonds_changed_since_then": {"broken": {"Ge–S": 1}}, "neighbours_Å": "S 2.26, S 2.46, S 2.54, Ge 2.61, S 3.04", "guest's_Bader_charge_e": 1.3, "cell's_moment_μB": 3.0, "guest's_Hirshfeld_moment_μB": 2.42, "lowest_empty_level": {"share_on_the_guest": 0.64}, "film's_strain_energy_eV": 2.34, "atoms_within_3.6_Å_of_the_guest_xyz": "S 1.42 -1.21 1.28; S 0.41 -1.58 -1.84; S -1.59 1.51 1.29; Ge 1.58 1.90 -0.83; S -2.25 -1.99 0.45; Ge -1.84 -1.82 -1.73; Ge 1.46 -2.84 -0.20; S 1.95 2.21 1.43; S -2.51 0.17 -2.39"}, "hops": [{"top_eV": 1.5, "neighbours_at_the_top_Å": "S 2.37, S 2.42, S 2.51, S 2.64", "next_site_eV": 0.99, "neighbours_there_Å": "S 2.39, S 2.48, S 2.51, S 2.52, S 2.69", "guest_moves_Å": 3.3, "film's_largest_move_Å": 1.3}, {"top_eV": 1.82, "neighbours_at_the_top_Å": "S 2.36, S 2.43, S 2.45, Ge 3.11", "next_site_eV": 1.06, "neighbours_there_Å": "S 2.49, Ge 2.51, S 2.60, S 2.63, S 2.69, S 2.71", "guest_moves_Å": 2.2, "film's_largest_move_Å": 1.1}, {"top_eV": 1.34, "neighbours_at_the_top_Å": "S 2.46, Ge 2.48, S 2.52, S 2.52", "next_site_eV": 1.13, "neighbours_there_Å": "S 2.49, S 2.49, S 2.63, Ge 2.79, Ge 3.02", "guest_moves_Å": 2.5, "film's_largest_move_Å": 1.0, "lesser_sites_passed": 1}, {"top_eV": 1.88, "neighbours_at_the_top_Å": "S 2.51, Ge 2.51, S 2.51, S 2.53, Ge 2.94", "next_site_eV": 1.24, "neighbours_there_Å": "S 2.46, S 2.52, Ge 2.56, S 2.62, S 2.62, Ge 2.75, S 2.76", "guest_moves_Å": 2.8, "film's_largest_move_Å": 0.4, "lesser_sites_passed": 1}, {"top_eV": 1.89, "neighbours_at_the_top_Å": "S 2.26, S 2.46, S 2.54, Ge 2.61, S 3.04", "next_site_eV": 1.37, "neighbours_there_Å": "S 2.36, S 2.50, S 2.51, S 2.52, S 2.69, Ge 3.04", "guest_moves_Å": 1.1, "film's_largest_move_Å": 1.1, "lesser_sites_passed": 1}, {"top_eV": 1.78, "neighbours_at_the_top_Å": "S 2.36, S 2.46, S 2.56, S 2.90, Ge 3.05, S 3.07", "next_site_eV": 1.54, "neighbours_there_Å": "S 2.40, S 2.48, S 2.54, S 2.71, S 2.72, Ge 2.84", "guest_moves_Å": 2.4, "film's_largest_move_Å": 1.0, "lesser_sites_passed": 1}], "film's_bonds_changed_at_the_end": {"broken": {"Ge–S": 1}}, "lasting_change_in_the_film_eV": 1.0}}}, "doubts": ["Some of these results are doubtful; see the notes after them."], "notes_on_the_results": {"doubts": ["At the lowest site in cell 1, the guest binds to or undoes a flaw of the cell's own (Ge with 2 bonds), which may hold some of the charge, and may be rarer in a real film.", "In the single step over the highest top in cell 1, one of the film's atoms moves 1.3 Å, and the guest only 0.4 Å. That may be what frees the guest, or a lower chain may avoid it.", "At the lowest site in cell 2, the guest binds to or undoes a flaw of the cell's own (Ge with 3 bonds), which may hold some of the charge, and may be rarer in a real film.", "In cell 2 the guest leaves the film damaged, so a lower way probably exists, which may be a collective one."]}, "run_times": ["further relaxations at one charge, in r²SCAN at the searches' cutoff, in our DFT code, 2 runs (103 atoms): 241 s each on one H100.", "a stretch of the search for hops, in r²SCAN at the searches' cutoff, in our DFT code, 3 runs (103 atoms): 1,104 to 3,670 s each on one H100.", "searches for saddles and their ends with a learned potential, and not DFT, 2 runs (103 atoms): 610 to 628 s each on one shared H100.", "saddles from proposed paths, in r²SCAN at the searches' cutoff, in our DFT code (103 atoms): 734 s on one H100.", "bands that could complete a lower chain, in r²SCAN at the searches' cutoff, in our DFT code (103 atoms): 105 s on one H100.", "single points in r²SCAN, with the search for lower states, in our DFT code, 8 runs (102 to 103 atoms): 335 to 2,754 s each on 8 vCPUs (AMD EPYC 9755).", "single points in r²SCAN, then r²SCAN+rVV10, then PBEsol, with the search for lower states, in our DFT code, 6 runs (103 atoms): 457 to 1,005 s each on 8 vCPUs (AMD EPYC 9755).", "single points in HSE06, then DD-PBE0, with the search for lower states, in our DFT code, 6 runs (103 atoms): 40 to 86 s each on one H100.", "relaxations of the film with the guest taken out, in r²SCAN at the searches' cutoff, in our DFT code, 2 runs (102 atoms): 683 to 861 s each on 4 vCPUs (AMD EPYC 9755)."]}